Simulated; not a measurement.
{"formula": "C13H12F3N5", "space_group": "P-1", "property": "spin–orbit splittings at the band edges", "method": {"name": "r²SCAN with spin–orbit coupling", "program": "dft", "known_error": "In our tests on 11 semiconductors with no atom heavier than tellurium, r²SCAN's split-off energies were typically 5% under the measured ones (in Carrier and Wei, arXiv:cond-mat/0403409), while its gaps are usually too narrow, and its spin splittings have had only one test against measurement (Sakano et al., arXiv:1205.3005)."}, "notes": ["The bands, and so the gap, were made self-consistent with spin–orbit coupling, with no atom moved.", "The crystal has an inversion, which with time reversal keeps every level twofold, so no band's spins are split.", "Coordinates of k are in the reciprocal axes of the conventional cell.", "The remaining notes are on the crystal's structure and ground state.", "In a crystal of molecules, the gap in r²SCAN+rVV10 was typically 35 to 45% narrower than by G₀W₀ in our tests."], "values": {"r²SCAN_gap_without_the_coupling_eV": 2.85, "r²SCAN_gap_with_the_coupling_eV": 2.86, "valence_top_at": "near k = (0.1, 0.48, 0.1)", "conduction_bottom_at": "zone-boundary point k = (0.5, 0.5, 0.5)", "valence_spin_splitting_meV": 0, "valence_spin_splitting_coefficient_α_eV_Å": 0, "conduction_spin_splitting_meV": 0, "conduction_spin_splitting_coefficient_α_eV_Å": 0}, "structure": {"cell": {"a": 7.046, "b": 8.838, "c": 10.374, "alpha": 85.51, "beta": 77.98, "gamma": 88.29}, "sites": [["C", "2i", -0.0004, 0.3175, 0.0811], ["C", "2i", 0.0739, 0.1722, 0.9168], ["C", "2i", 0.1493, 0.685, 0.9893], ["C", "2i", 0.1881, 0.0661, 0.8266], ["C", "2i", 0.274, 0.4081, 0.6357], ["C", "2i", 0.2952, 0.8243, 0.5269], ["C", "2i", 0.3065, 0.1068, 0.1916], ["C", "2i", 0.3309, 0.1946, 0.0574], ["C", "2i", 0.3416, 0.4524, 0.7442], ["C", "2i", 0.3584, 0.6827, 0.3245], ["C", "2i", 0.3921, 0.3185, 0.5471], ["C", "2i", 0.4241, 0.7265, 0.4335], ["C", "2i", 0.4746, 0.5931, 0.2354], ["H", "2i", 0.105, 0.0398, 0.7541], ["H", "2i", 0.1314, 0.4449, 0.6217], ["H", "2i", 0.2048, 0.1658, 0.266], ["H", "2i", 0.2214, 0.9609, 0.8807], ["H", "2i", 0.2531, -0.0072, 0.1882], ["H", "2i", 0.2171, 0.7185, 0.3069], ["H", "2i", 0.3258, 0.1153, 0.7744], ["H", "2i", 0.3412, 0.2847, 0.4622], ["H", "2i", 0.3999, 0.3034, 0.058], ["H", "2i", 0.4216, 0.1328, -0.0203], ["H", "2i", 0.4452, 0.0978, 0.2224], ["H", "2i", 0.4243, 0.5586, 0.1507], ["N", "2i", 0.0458, 0.5937, 0.82], ["N", "2i", 0.1024, 0.7763, 0.092], ["N", "2i", 0.1444, 0.2256, 0.0201], ["N", "2i", 0.2255, 0.5442, 0.8344], ["N", "2i", 0.2943, 0.5961, 0.9349], ["F", "2i", 0.1066, 0.7875, 0.5442], ["F", "2i", 0.3048, 0.9734, 0.4842], ["F", "2i", 0.3405, 0.8144, 0.6473]], "relaxed_in": "r²SCAN+rVV10", "starting_structure": "a measured one from the Crystallography Open Database"}, "ground_state": {"method": "r²SCAN+rVV10", "program": "dft", "energy_above_hull_meV_per_atom": 320, "magnetic_order": "none"}, "notes_on_the_results": {"notes": ["Without the coupling, neither edge is a threefold level that lies clear of the other bands, so no split-off energy is given.", "The remaining notes are on the crystal's structure and ground state.", "Its volume ends 8% smaller than in the measured structure from which it began. The calculation leaves out thermal and zero-point expansion."]}, "run_times": {"this_property": ["r²SCAN single point, 2 runs (66 atoms): 17 s (18 k-points) and 28 s (72 k-points) on 16 vCPUs (Intel Xeon).", "r²SCAN single point with band energies, 2 runs (66 atoms, 18 k-points): 21 s (bands at 15 k-points) and 37 s (bands at 82 k-points) on 16 vCPUs (Intel Xeon).", "r²SCAN+SOC single point with band energies (66 atoms, 18 k-points, with a search for the band edges over many further k-points): 19 s on 16 vCPUs (AMD EPYC).", "Together these used 33 vCPU-minutes."]}}